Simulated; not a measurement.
{"formula": "Ba2SrUO6", "space_group": "P2_1/c", "property": "electric field gradients and quadrupole couplings", "method": {"name": "r²SCAN", "program": "dft", "known_error": "In our tests on 74 crystals, 83 quadrupole couplings of various elements lay typically 10% from the measured ones, and within 25% four times in five, though small ones can be far off."}, "notes": ["The gradients are for atoms at rest. Vzz is the tensor's principal value of largest size. A coupling is the size of eQVzz/h, for the isotope's tabulated quadrupole moment Q (Stone, IAEA, INDC(NDS)-0833, 2021). A site's number counts its element's sites in the structure's order. The gradients are calculated with harder PAW data than usual, which can change the gradients at elements other than U by about a tenth.", "Spin–orbit coupling is left out, which can move the gradients at and beside U. In our tests it moved some heavy elements' by next to nothing, and Bi's in Bi₂Se₃ by over half.", "The remaining notes are on the crystal's structure and ground state.", "Where empty 5f levels set the gap, that in r²SCAN can be far narrower than a hybrid functional's, and we haven't tested it against measurement.", "With spin–orbit coupling a gap in r²SCAN is usually too narrow, so it needn't be nearer the real one than the gap without."], "structure": {"cell": {"a": 6.254, "b": 6.301, "c": 10.81, "beta": 125.09}, "sites": [["Ba", "4e", 0.2578, 0.0336, 0.7491], ["Sr", "2a", 0, 0, 0], ["U", "2d", 0.5, 0, 0.5], ["O", "4e", 0.1845, 0.0302, 0.2732], ["O", "4e", 0.2782, 0.6914, 0.043], ["O", "4e", 0.3634, 0.2343, 0.0524]], "relaxed_in": "r²SCAN", "starting_structure": "a calculated one from the Materials Project"}, "values": {"sites": {"Ba": {"Vzz_1e21_V_per_m2": -8.33, "asymmetry": 0.09, "isotope": "137Ba", "quadrupole_coupling_size_MHz": 47.5, "highest_NQR_line_MHz": 23.8}, "Sr": {"Vzz_1e21_V_per_m2": 1.69, "asymmetry": 0.28, "isotope": "87Sr", "quadrupole_coupling_size_MHz": 12.5, "highest_NQR_line_MHz": 2.07}, "U": {"Vzz_1e21_V_per_m2": 9.19, "asymmetry": 0.76, "Vzz_axis": "at 42° to its shortest bond (to O)"}, "O1": {"Vzz_1e21_V_per_m2": -0.76, "asymmetry": 0.3, "isotope": "17O", "quadrupole_coupling_size_MHz": 0.471, "highest_NQR_line_MHz": 0.139}, "O2": {"Vzz_1e21_V_per_m2": -0.81, "asymmetry": 0.54, "isotope": "17O", "quadrupole_coupling_size_MHz": 0.502, "highest_NQR_line_MHz": 0.143}, "O3": {"Vzz_1e21_V_per_m2": -0.92, "asymmetry": 0.4, "isotope": "17O", "quadrupole_coupling_size_MHz": 0.573, "highest_NQR_line_MHz": 0.167}}}, "ground_state": {"method": "r²SCAN", "program": "dft", "energy_above_hull_meV_per_atom": 0, "magnetic_order": "none"}, "run_times": {"this_property": ["r²SCAN single point with electric field gradients (20 atoms, 120 k-points, 800 eV cutoff): 25 s on 16 vCPUs (AMD EPYC)."]}}